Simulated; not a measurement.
{"formula": "KGaAsH", "space_group": "P3m1", "property": "orbital make-up of the electronic states", "method": {"name": "r²SCAN, with Löwdin's projections of the states", "program": "our DFT code", "known_error": "In our tests on 61 crystals, our DFT code and VASP agreed within 0.05 eV on a centre and 1 point on a share nine times in ten, but another choice of orbitals often changes a share by 10 to 60% of itself, and typically moves a centre by 0.1 eV, or by 0.3 for an early metal's d and 0.7 for a metal's p."}, "notes": ["Our DFT code projects the states on free atoms' orbitals, made orthogonal by Löwdin's method, and our own script averages over energy, so counts and shares are approximate.", "A shell's centre is the mean energy of the middle 80% of its filled states, over all its element's atoms, and its marks are the means around their 10% and 90% points. Its count includes its share of the bonds, so a formally empty shell has one too.", "Energies are from the valence-band top, and states are counted down to −12 eV, or −17 for K 3p, Ga 4s, Ga 4p, As 4s and As 4p. A shell may have gaps between its marks, so its centre is a mean and needn't be a level. Weight in a distant band can pull a mark far out, and the centre too.", "The shares of the highest filled and the lowest empty state are means over any states that are degenerate with them. Those within 0.3 eV can differ, since a flatter band nearby can outweigh that state.", "The rest of the states lies in shells that aren't named, such as most elements' outer s, or in no orbital, as between the atoms. Most metals' empty p shells aren't projected on, so their neighbours' counts and shares take in part of that weight.", "The remaining notes are on the crystal's structure and ground state.", "The gap in r²SCAN is typically 20 to 30% too narrow, by our tests."], "caution": "Some of these results are doubtful; see the notes after them.", "structure": {"cell": {"a": 4.059, "c": 5.942}, "sites": [["K", "1a", 0, 0, 0], ["Ga", "1b", "1/3", "2/3", 0.4533], ["As", "1c", "2/3", "1/3", 0.5915], ["H", "1b", "1/3", "2/3", 0.1791]], "relaxed_in": "r²SCAN", "starting_structure": "a calculated one from the Alexandria database"}, "values": {"filled_shells": {"K 3p": {"electrons_per_atom": 6.0, "centre_eV": -14.06, "lower_mark_eV": -14.2, "upper_mark_eV": -14.0}, "Ga 4s": {"electrons_per_atom": 1.0, "centre_eV": -6.84, "lower_mark_eV": -10.8, "upper_mark_eV": -3.5}, "Ga 4p": {"electrons_per_atom": 2.0, "centre_eV": null, "lower_mark_eV": null, "upper_mark_eV": -0.9}, "As 4s": {"electrons_per_atom": 1.5, "centre_eV": -9.94, "lower_mark_eV": -11.3, "upper_mark_eV": -5.5}, "As 4p": {"electrons_per_atom": 3.9, "centre_eV": -1.73, "lower_mark_eV": -5.1, "upper_mark_eV": -0.6}, "H 1s": {"electrons_per_atom": 1.2, "centre_eV": -4.0, "lower_mark_eV": -6.5, "upper_mark_eV": -0.8}}, "shares_within_0.3_eV_of_the_valence_band_top_percent": {"As 4p": 74, "Ga 4p": 19, "H 1s": 4, "the rest": 2}, "shares_within_0.3_eV_of_the_conduction_band_bottom_percent": {"Ga 4s": 40, "As 4s": 26, "Ga 4p": 12, "As 4p": 9, "H 1s": 1, "the rest": 12}, "shares_of_the_highest_filled_state_percent": {"As 4p": 79, "Ga 4p": 20, "the rest": 1}, "shares_of_the_lowest_empty_state_percent": {"Ga 4s": 44, "As 4s": 29, "Ga 4p": 10, "As 4p": 3, "the rest": 14}}, "ground_state": {"method": "r²SCAN", "program": "our DFT code", "energy_above_hull_meV_per_atom": 0, "magnetic_order": "none"}, "notes_on_the_results": {"notes": ["Part of Ga 4p lies far down, among the s bands, which pull its lower mark down to −10.3 eV, and can pull its centre too, which comes out at −3.67 eV, so neither is given as a value.", "The highest energy at which K 3p holds most of the states is −13.92 eV, and the next band begins 2.40 eV above that.", "At the conduction-band bottom the band is so light that few k-points lie near it, so the shares within 0.3 eV of it may be off by 10 points."]}, "run_times": {"this_property": ["Our DFT code, r²SCAN single point with density of states (4 atoms, 245 k-points, 2,560-point k-mesh for the density of states): 15 s on 4 vCPUs (AMD EPYC)."]}}